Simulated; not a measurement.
{"formula": "Na3AcPu2S6", "space_group": "C2/m", "property": "relaxed structure and formation energy", "method": {"name": "r²SCAN", "program": "dft", "known_error": "On compounds of Pa to Cm in our tests, with or without rVV10, it missed over 50 measured formation enthalpies by 0.07 to 0.08 eV per atom and 147 volumes by 2.2% on average."}, "notes": ["A learned potential took the relaxation's first steps, and DFT finished it. No distortion of lower symmetry was looked for, except any that an order of spins or orbitals brings, so the crystal may be unstable against one.", "The values with spin–orbit coupling rest on a further run, with no atom moved and the spins started along c. All the others leave it out. With Pa to Cm we haven't tested the coupling's effect on the formation energy against measurement, and it can differ much between functionals and between programs.", "The hull is built from a list of measured and predicted phases of these elements, in the same method. Most of those were relaxed by a learned potential and then loosely by DFT, which in a few left the potential's cell as it was.", "In our tests the cohesive energies of Th to Cm missed by up to 1 eV per atom.", "The density takes Pu's mass number as 244.", "A label such as Na1 counts that element's sites, in the structure's order.", "The formation energy is relative to bcc Na, fcc Ac, distorted δ-Pu (not its usual form, antiferromagnetic in r²SCAN, unlike the real metal) and orthorhombic S₈.", "Our list of phases has no other structure of this formula, so none was compared.", "A partly filled 5f shell has several states in r²SCAN, and a calculation can end in one that is up to 0.1 eV per atom above the lowest, with another gap and another ranking of the magnetic orders.", "The moments on plutonium are the spins alone, without the orbital moment, which opposes the spin and is usually as large or larger. The real moments on plutonium, and their order, may be quite different, or they may vanish. With five 5f electrons plutonium's real moment is about 1 μB at most, and with six it is zero, so a larger spin here doesn't mean a larger real moment.", "Actinium and plutonium have no stable isotopes, so this crystal is radioactive.", "Its gap is called direct or indirect in the zone of the magnetic cell, which is 4 times as large as the crystal's primitive cell and folds its bands. r²SCAN puts the filled 5f levels of plutonium too high and the empty ones too low, so the real gap may be much wider than r²SCAN's.", "With spin–orbit coupling a gap in r²SCAN is usually too narrow, so it needn't be nearer the real one than the gap without.", "r²SCAN can choose the wrong magnetic order, or give one to a crystal that really has none."], "caution": "Some of these results are doubtful; see the notes after them.", "structure": {"cell": {"a": 7.251, "b": 12.562, "c": 7.048, "beta": 110.12}, "sites": [["Na", "2a", 0, 0, 0], ["Na", "4g", 0, 0.3317, 0], ["Ac", "2d", 0, 0.5, 0.5], ["Pu", "4h", 0, 0.1667, 0.5], ["S", "4i", 0.2309, 0, 0.7368], ["S", "8j", 0.2479, 0.1742, 0.2665]], "relaxed_in": "r²SCAN", "before_relaxation": {"source": "a calculated one from the Alexandria database", "space_group": "C2/m", "cell": {"a": 7.198, "b": 12.474, "c": 7.088, "beta": 109.87}, "sites": [["Na", "2a", 0, 0, 0], ["Na", "4g", 0, 0.3318, 0], ["Ac", "2d", 0, 0.5, 0.5], ["Pu", "4h", 0, 0.1666, 0.5], ["S", "4i", 0.2266, 0, 0.7336], ["S", "8j", 0.2473, 0.1759, 0.2705]]}}, "values": {"formation_energy_eV_per_atom": -1.987, "energy_above_hull_meV_per_atom": 10, "cohesive_energy_eV_per_atom": 4.57, "band_gap_eV": 0.93, "gap_is_direct": true, "least_direct_gap_eV": 0.93, "density_g_per_cm3": 5.38, "volume_Å3_per_atom": 25.11, "magnetic_order": "antiferromagnetic", "kind_of_order_is_decided_in_this_method": null, "net_moment_μB_per_formula_unit": 0.0, "formation_energy_with_spin_orbit_eV_per_atom": -1.972, "band_gap_with_spin_orbit_eV": 0.77, "dimensions_of_bonding": 3, "is_polar": false, "nearest_neighbours_Å": {"Pu–S": 2.82, "Na–S": 2.89, "Ac–S": 2.96}, "neighbours": {"Na1": "6 S (2 at 2.89 and 4 at 3.04 Å) [NaS₆ octahedron]", "Na2": "6 S (2 at 2.89 and 4 at 3.04 Å) [NaS₆ octahedron, angles 87 to 94°]", "Ac": "6 S (4 at 2.96 and 2 at 2.97 Å) [AcS₆ octahedron, angles 85 to 95°]", "Pu": "6 S (2 at 2.82, 2 at 2.83 and 2 at 2.84 Å) [PuS₆ octahedron, angles 84 to 93°]", "S1": "2 Pu at 2.84 Å, 3 Na (1 at 2.89 and 2 at 3.04 Å) and 1 Ac at 2.97 Å", "S2": "2 Pu at 2.82 and 2.83 Å, 3 Na (1 at 2.89 and 2 at 3.04 Å) and 1 Ac at 2.96 Å"}, "lowest_mixture_of_other_formulas": [{"formula": "NaPuS2", "space_group": "R-3m", "share_of_atoms": 0.667, "formation_energy_eV_per_atom": -1.938, "structure_is_by_analogy": true}, {"formula": "NaAcS2", "space_group": "I4_1/amd", "share_of_atoms": 0.333, "formation_energy_eV_per_atom": -2.113, "structure_is_by_analogy": true}], "energy_above_that_mixture_meV_per_atom": 10}, "notes_on_the_results": {"notes": ["Through its 6 S, each Na shares edges with 6 Na, 2 Ac and 4 Pu, and corners with 2 Ac and 4 Pu. Through its 6 S, Ac shares edges with 6 Na and 6 Pu, and corners with 6 Na. Through its 6 S, Pu shares edges with 6 Na, 3 Ac and 3 Pu, and corners with 6 Na.", "In its magnetic order, a distortion shifts atoms by up to 0.02 Å, which is averaged out in the structure that is given.", "Its band edges weren't searched for again with spin–orbit coupling, so its gap with that may be too wide.", "A run with spin–orbit coupling can settle in several states, so it was started both afresh and from the saved density of a run without the coupling. The start from the density gives the values with the coupling, since it ended 5 meV per Pu atom below the fresh start, which had a gap of 0.68 eV. These starts can't rule out a still lower state. Each run that read the density was on the DFT code, and its time includes a repeat of the run that saved it.", "The runs that ranked the magnetic orders may have filled the f orbitals differently. Another order may be as low or lower, so the one that is given isn't established."]}, "run_times": {"relaxation_and_ground_state": ["The learned potential PET-OMat, first guess at the structure, which DFT may not use (12 atoms): 7 s on 4 vCPUs (Intel Xeon).", "r²SCAN single point, 3 runs (12 atoms, spin-polarised): from 54 s (4×4×4 k-mesh, light settings) to 94 s (36 k-points) on 4 vCPUs, summing to 3.6 min.", "r²SCAN single point, 15 runs (spin-polarised): from 17 s (24 atoms, 32 k-points, light settings) to 17 min (48 atoms, 48 k-points) on 16 vCPUs, summing to 30 min.", "r²SCAN relaxation, 2 runs (spin-polarised): 52 s (12 atoms, 4×4×4 k-mesh, 5 steps) and 1.9 min (24 atoms, 30 k-points, 6 steps) on 16 vCPUs (AMD EPYC).", "r²SCAN relaxation (48 atoms, 18 k-points, spin-polarised, 4 steps): 26 min on 32 vCPUs (Intel Xeon).", "r²SCAN relaxation, with its SCF unconverged (48 atoms, 18 k-points, spin-polarised): 13 min on 16 vCPUs (Intel Xeon).", "r²SCAN single point with band energies, 3 runs (48 atoms, spin-polarised): from 2.9 min (12 k-points, bands at 16 k-points) to 14 min (48 k-points, bands at 108 k-points) on 16 vCPUs (AMD EPYC), summing to 28 min.", "r²SCAN+SOC single point with band energies, with its SCF unconverged, 2 runs (48 atoms, 12 k-points, bands at 16 k-points): 61 min to 4.0 h each on 16 vCPUs.", "r²SCAN+SOC single point with band energies (48 atoms, 12 k-points, bands at 16 k-points): 3.4 h on 32 vCPUs (Intel Xeon).", "r²SCAN+SOC single point with band energies (48 atoms, 12 k-points, bands at 16 k-points): 1.7 h on 16 vCPUs (Intel Xeon).", "Together these used 250 vCPU-hours."]}}